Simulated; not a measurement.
{"formula": "YTa2Si2", "space_group": "I4/mmm", "property": "plasma frequency and Fermi velocity", "method": {"name": "r²SCAN", "program": "The DFT code and BoltzTraP2 26.3.1", "known_error": "In our tests on 28 metals, its plasma frequencies missed the measured ones by 13% in the median and were mostly too high, most of all in the magnets Fe and FeSn, at 1.7 and 2.6 times the measured."}, "notes": ["BoltzTraP2 interpolated the bands from 187 irreducible k-points. The sums over the Fermi surface are at 300 K, without spin–orbit coupling. The plasma frequency is Drude's, unscreened. All electrons are taken to have one mean free path λ, which isn't calculated. Correlations that make electrons heavier are left out."], "values": {"plasma_frequency_eV": 4.06, "rms_fermi_velocity_1e5_m_per_s": 6.13, "resistivity_times_mean_free_path_1e-16_ohm_m2": 19.5, "lowest_plasma_frequency_eV": 2.6, "highest_plasma_frequency_eV": 4.62, "resistivity_times_mean_free_path_along_best_axis_1e-16_ohm_m2": 16.0, "resistivity_times_mean_free_path_along_worst_axis_1e-16_ohm_m2": 34.7}, "structure": {"cell": {"a": 4.012, "c": 11.608}, "sites": [["Y", "2a", 0, 0, 0], ["Ta", "4d", 0, 0.5, 0.25], ["Si", "4e", 0, 0, 0.3974]], "relaxed_in": "r²SCAN", "starting_structure": "a calculated one from the Open Quantum Materials Database"}, "ground_state": {"method": "r²SCAN", "program": "dft", "energy_above_hull_meV_per_atom": 56, "magnetic_order": "none"}, "notes_on_the_results": {"notes": ["The plasma frequency is 4.62 eV in the ab plane and 2.60 along c, with a root mean square of 4.06. On their own k-mesh, these sums have 0.31 states per eV and atom at the Fermi level.", "The resistivity times λ is 16.0 × 10⁻¹⁶ Ω m² in the ab plane and 34.7 along c, with a harmonic mean of 19.5."]}, "run_times": {"this_property": ["r²SCAN single point with band energies, 3 runs (5 atoms, 512 k-points): from 10 s (bands at 187 k-points) to 17 s (bands at 320 k-points) on 4 vCPUs (AMD EPYC), summing to 38 s.", "BoltzTraP2, band interpolation and Boltzmann transport, 2 runs (5 atoms, 4 bands): 6 s (87 irreducible k-points) and 7 s (187 irreducible k-points) on 4 vCPUs (Intel Xeon).", "Together these used 3.4 vCPU-minutes."]}}